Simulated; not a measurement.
{"formula": "SrV10O15", "space_group": "Cmce", "property": "magnetic ground state among collinear orders", "method": {"name": "r²SCAN+U (U = 1 eV on V)", "program": "dft", "known_error": "On oxides and halides with a U in our tests, it told rightly whether a magnet has a net moment or is an antiferromagnet in 158 of 184, missed measured ordered moments by 0.3 μB on average, and gave an order to 10 of 11 that really have none."}, "notes": ["The moments are spins alone, and a site's is that within a sphere whose radius is about 0.4 of its atom's shortest bond.", "A label such as V1 counts that element's sites, in the structure's order.", "In our tests on oxides, the gap in r²SCAN with a U missed measured ones by 0.5 eV on average, and was about as often too wide as too narrow."], "caution": "Some of these results are doubtful; see the notes after them.", "values": {"magnetic_order": "antiferromagnetic", "kind_of_order_is_decided_in_this_method": false, "net_moment_μB_per_formula_unit": 0.0, "site_moments_μB": {"V1": [1.55, -1.55], "V2": [1.49, -1.49], "V3": [1.73, -1.73, 1.71, -1.71], "O3": [0.04, -0.04]}, "list_of_orders": [{"order": "the ground state's order (spins opposed in all of the V3–V3 pairs at 2.89 Å, all of the V2–V2 pairs at 2.90 Å, all of the V2–V3 pairs at 3.74 Å, half of the V1–V3 pairs at 4.02 Å, all of the V2–V2 pairs at 4.36 Å, all of the V1–V1 pairs at 4.48 Å and none at 4.93 Å)", "energy_meV_per_magnetic_atom": -42}, {"order": "spins opposed in all of the V3–V3 pairs at 2.89 Å, all of the V2–V2 pairs at 2.90 Å, all of the V2–V3 pairs at 3.74 Å, half of the V1–V3 pairs at 4.02 Å, all of the V2–V2 pairs at 4.36 Å, none of the V1–V1 pairs at 4.48 Å and all at 4.93 Å", "energy_meV_per_magnetic_atom": -42}, {"order": "spins opposed in all of the V3–V3 pairs at 2.89 Å, all of the V2–V2 pairs at 2.90 Å, all of the V2–V3 pairs at 3.74 Å, half of the V1–V3 pairs at 4.02 Å, all of the V2–V2 pairs at 4.36 Å, all of the V1–V1 pairs at 4.48 Å and all at 4.93 Å", "energy_meV_per_magnetic_atom": -41}, {"order": "spins opposed in all of the V3–V3 pairs at 2.89 Å, none of the V2–V2 pairs at 2.90 Å, all of the V2–V3 pairs at 3.74 Å, all of the V1–V3 pairs at 4.02 Å, all of the V2–V2 pairs at 4.36 Å, all of the V1–V1 pairs at 4.48 Å and all at 4.93 Å", "energy_meV_per_magnetic_atom": -35}, {"order": "parallel spins", "energy_meV_per_magnetic_atom": 0}]}, "structure": {"cell": {"a": 11.558, "b": 10.16, "c": 9.466}, "sites": [["Sr", "4a", 0, 0, 0], ["V", "8f", 0, 0.1785, 0.3692], ["V", "16g", 0.1246, 0.0853, 0.6431], ["V", "16g", 0.2444, 0.1661, 0.118], ["O", "4b", 0.5, 0, 0], ["O", "8d", 0.2587, 0, 0], ["O", "8e", 0.25, 0.3226, 0.25], ["O", "8f", 0, 0.1523, 0.7608], ["O", "16g", 0.122, 0.2612, 0.0047], ["O", "16g", 0.1252, 0.0875, 0.2561]], "relaxed_in": "r²SCAN+U (U = 1 eV on V)", "starting_structure": "a measured one from the Crystallography Open Database"}, "ground_state": {"method": "r²SCAN+U", "program": "dft", "energy_above_hull_meV_per_atom": 0}, "notes_on_the_results": {"notes": ["By their coarse meshes of k-points, the list's energies can be several meV off.", "The magnetic order is undecided, since the lowest states are too close to rank with confidence. One of them has a net moment of 4.0 μB per formula unit, and the values are for another. Spins are parallel out to 2.50 Å, and opposed in all of the V3–V3 pairs at 2.81 Å and in all of the V2–V2 pairs at 2.88 Å. The pairs that O bridges at over 140° are V–O–V at 4.00 Å (168°), half opposed; V–O–V at 4.05 Å (171°), all parallel; and V–O–V at 4.32 Å (180°) and 4.39 Å (180°), all opposed.", "This is the lowest state found from 80 collinear starts. The list's distances and energies, per V, are from rougher runs with fewer k-points, on the structure relaxed from parallel spins. With the two compared states relaxed and with the full k-points, this state lies 58 meV per V below parallel spins. The list leaves out further states, from −41 up.", "In its magnetic order, a distortion strains the crystal by up to 0.3% and shifts atoms by up to 0.01 Å, which is averaged out in the structure that is given.", "The electrons with a U may settle in several states, and this is the lowest that a search found in this cell."]}}